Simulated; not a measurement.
{"title": "A matched pair for the selective deposition of Ru: Ru(EtCp)₂, with BuPO₃H₂ as the inhibitor, on Ru(0001) and on TiO₂", "precursor": "Ru(EtCp)₂ [bis(ethylcyclopentadienyl)ruthenium]", "inhibitor": "BuPO₃H₂ [butylphosphonic acid]", "co-reactant": "H₂ [hydrogen]", "series": ["Selective deposition: Ru(EtCp)₂ [bis(ethylcyclopentadienyl)ruthenium], after each inhibitor, on two surfaces. The first is bare Ru(0001), and the second is amorphous TiO₂ with 4.1 OH per nm²", "Selective deposition: Ru(EtCp)₂ [bis(ethylcyclopentadienyl)ruthenium], after BuPO₃H₂ [butylphosphonic acid], on two surfaces. The first is bare Ru(0001), and the second is each member in turn"], "method": "Plane-wave PAW DFT, on periodic slabs. Learned potentials quenched any glass and proposed the poses and paths, and r²SCAN+rVV10 refined the lowest, so it gives the structures, bond lengths and charges. The other functionals' energies are single points on those structures, with hybrids only where the slab has a gap. A lower pose or path may exist, and only a few sorts of first reaction were searched. On a layer those were up to three sorts at what is left of the surface, and one attack on the inhibitor.", "known_errors": "Such calculations failed our test of whether they predict a measured selectivity. A kinetic rule, which we fixed beforehand, turned their energies into a call of growth on one surface, on the other, or with no selectivity. It was right for 22 of 50 published cases (44%), where always saying “no selectivity” is right for 25. Of the 25 selective cases it got 6 and had 3 backwards, and it called 9 of the other 25 selective. Where all the functionals agreed it was right for 19 of 38. On 24 further cases it got 11, as does that same guess. This tests the slabs, the energies and that rule together, and says nothing of any one energy's accuracy. The simpler comparisons of rates that are given here weren't tested themselves, and neither they nor the methods' agreement should be read as a forecast of whether or where a film grows. Each surface is one small, ideal patch, which is taken to stay as it is. A rate is that of the most reactive site that was found, however scarce, so a face with few such sites can seem as reactive as one with many. Steps, grain boundaries, dirt, later reactions, the precursor's decomposition in the gas and the growth of nuclei are left out, so a ratio of first steps' rates isn't a film's selectivity. This method's transition states missed our check against measurements: r²SCAN+rVV10 put 18 of 19, mostly of small molecules on silicon and metals, lower against the gas than experiments do, and was off by 0.38 eV on average (76% of their mean size, or 3.7 decades in a rate at 250 °C), and rev-vdW-DF2 by 0.30 eV (59%). A second check judged r²SCAN+rVV10's mean errors by pass marks that we fixed beforehand. Its measurements are mostly of small molecules, and its desorptions mostly of weakly bound ones, near 200 K. The 55 free-energy barriers to desorption from metals were 22% off, mostly too high, which passes, but is no better than guessing one value for all (rev-vdW-DF2 was 30% off, mostly too low, and misses). Without Au and Ag r²SCAN+rVV10's error is 32%, which would miss. The 31 on bare oxides and graphite were 18% off, which passes (rev-vdW-DF2 was 29% off, and misses). The 20 prefactors of desorption were 1.5 decades off, mostly too high, which only just passes, but is no better than guessing one value for all. The 16 free-energy barriers to a first reaction on metals were 26% off, mostly too low, which misses (rev-vdW-DF2 was 26% off, mostly too low, and misses). The 14 free-energy barriers to a layer's decomposition on metals were 51% off, mostly too high, which misses, and is no better than guessing one value for all (rev-vdW-DF2 was 50% off, and misses). The worst was four times too high, in a perfect layer that left its fragments no free site, and 3 more layers gave no value. The 10 chances that a precursor reacts at a collision were 4.2 decades off, too high in 8, which misses, and is no better than guessing one value for all (rev-vdW-DF2 was 4.0 decades off, too high in 8, and misses). About half of those references are our estimates from the dose that saturates a face, whereas the calculation is for its best site. The 12 chances that H₂ or CH₄ reacts at a collision with a metal were 1.6 decades off, too high in 12, which passes (rev-vdW-DF2 was 1.0 decades off, too high in 10, and passes). The 43 full layers' densities were 27% off, which misses. On metals the outcome was right for 42 of 43 molecules that react on heating, and 18 of 27 that leave whole, which misses. Another 5 of its slowest cases hadn't ended. No rate was checked for a precursor of Mo, Ru or Hf, on a native oxide, or for any precursor on a layer.", "definitions": "Energies are electronic ones, in eV, with no zero-point term. A binding energy, a top and a reaction energy count from the surface and the molecule apart, and are negative where they lie lower. A reaction's top is its highest saddle, or what stands in for one, and its products may lie higher still. Its barrier is that top above the whole molecule's bound state, as it's given. No barrier was searched between that state and the gas or a path's start, so the desorption barrier is taken as the binding's size. A reaction's values are those of the site where its path was followed, and its product may lie lower at another. A table of the fastest reaction's rates takes each method's own fastest at each temperature. But on a layer each reaction's way in from the gas was followed too, and gives the top where it's the harder step. A layer's loss counts from the intact layer, with any co-reactant apart. It's that of one of the better-held molecules, so a weaker one may go sooner, and the last ones later. A method that has no value for it is given r²SCAN+rVV10's in the fates. Those and the uptakes are a freshly dosed layer's, before any co-reactant. A star marks what is bound to the surface, and ·H a molecule or ligand that has taken up a hydrogen.", "rates": {"about": "Rates are by transition-state theory, from each named method's energies on r²SCAN+rVV10's structures, with a value for each temperature. The spread is the range of the methods' logarithms. rev-vdW-DF2 and optB88-vdW are close kin, so their agreement shows little. Gases are ideal, with their translation, rigid rotation, symmetry number and spin. Calculated vibrations are r²SCAN+rVV10's harmonic ones, of the whole molecule and of the surface's light atoms that it engages. A small imaginary one counts as real, and any under 50 cm⁻¹ is raised to that. Estimated vibrations come from a rule of ours, which turns a gas's rigid motions into soft vibrations and is fitted to calculated ones, so their prefactors are only typical ones. On 919 calculated states, most of them outside that fit, it misses the free energy's thermal part by 12% on average (about 13-fold in a rate at 280 °C), and by far more with bulky ligands, so it's shifted to match a like calculated state where there is one. For a bulky precursor that is bonded or reacting on an insulator's layer, that shift instead comes from fits of ours to how tightly its structure is held, made on about 4,000 calculated states. With each face left out in turn, they miss those states' thermal part by 5% on average (about threefold in a rate at 250 °C). They're less sure in the most crowded states, and at a top that is no saddle. On a conductor's layer the same fits are used, and are less sure, since they were made on insulators. They're corrected there by half of their mean miss on the clean face, for that precursor or else for others. Every site is taken to cover 0.2 nm², to match the calculated one, to ignore its neighbours and to trap each molecule that strikes it while it's empty. Desorption follows from that by detailed balance. “At once” marks a constant over kT/h, about 10¹³ s⁻¹, where this theory fails and no spread is given. A reaction's rate is how fast an unreacted site is converted for good, if that were its only reaction. A product can fall back until its by-product leaves, or until a further step uses it up, which is assumed to take a second. Only the time that a site spends unreacted is counted, so a rate can exceed that step's. A layer's group that leaves as a molecule counts as lost only once it's in the gas. An H atom that splits off an arriving molecule on a metal is assumed not to return. The rate includes the wait for a molecule, so it can't exceed the collisions, and methods that all reach that limit may still differ on the barrier. Tunnelling, other conformers and a weakly bound molecule's free gliding are left out, so the spread isn't the whole error. These are single steps on an ideal face, and not rates of growth.", "celsius": [150, 250, 350], "pressures_Pa": {"precursor": 10, "inhibitor": 100, "co-reactant": 100}}, "surfaces": {"Ru(0001)": {"is": "bare Ru(0001)", "work_function_eV": {"r²SCAN+rVV10": 5.15}}, "TiO₂": {"is": "amorphous TiO₂ with 4.1 OH per nm²", "note": "This is one patch of 1.5 nm² of one glass, whose sites differ from each other and from other patches'. It has a hollow about 5 Å deep. In r²SCAN+rVV10 its three water molecules gain 1.35, 1.05 and 0.44 eV in turn, so the last is too weakly bound to stay even in moist air, and the second would probably desorb in a hot, dry reactor.", "slab's_band_edges_from_the_vacuum_eV": {"r²SCAN+rVV10": {"highest_filled": -7.82, "lowest_empty": -4.6}, "HSE06-D3(BJ)": {"highest_filled": -8.55, "lowest_empty": -4.15}}}}, "precursor_on_the_clean_surfaces": {"Ru(0001)": {"cell": "1.01 nm², 64 atoms before the gas, 3×3 k-points and 510 eV", "doubts": ["Some of these results are doubtful; see the notes after them."], "whole_molecule": {"shortest_distances_Å": {"its Ru to the face's Ru": 2.56, "its C to the face's Ru": 2.14}, "its_most_stretched_bond": "Ru–C, by 114%", "bader_charge_of_the_bound_molecule_e": -0.38, "binding_energy_eV": {"r²SCAN+rVV10": -3.15, "rev-vdW-DF2": -2.7, "optB88-vdW": -2.62, "spread": "0.53 eV (17%)"}, "vibrations": "calculated", "desorption": {"log10_prefactor_per_second_at_250_C": 18.1, "log10_rate_constant_per_second": {"r²SCAN+rVV10": [-20.3, -13.0, -8.0], "rev-vdW-DF2": [-15.0, -8.6, -4.3], "optB88-vdW": [-14.0, -7.9, -3.7], "spread": [6.3, 5.1, 4.3]}}}, "fastest_reaction_by_r²SCAN+rVV10_at_250_C": {"equation": "Ru(EtCp)₂ → C₁₄H₁₇Ru* + H*, by C–H scission", "doubts": ["Its top is the highest structure on the lowest way through all that DFT's search calculated, and may be no true saddle.", "Some of these results are doubtful; see the notes after them."], "sort": "scission of one of its C–H bonds", "lengths_at_its_top_Å": {"C–H, parting": 1.44}, "bader_charge_of_the_gas's_atoms_at_its_end_e": -0.59, "reaction_energy_eV": {"r²SCAN+rVV10": -3.94, "rev-vdW-DF2": -3.44, "optB88-vdW": -3.31, "spread": "0.63 eV (16%)"}, "vibrations": "calculated", "log10_prefactor_per_second_at_250_C": 13.0, "notes_on_the_results": {"doubts": ["An approximate top stands in for its transition state, so its rate is rough.", "On its path the molecule comes near its periodic image, so the values include that contact."]}}, "other_reactions": [{"equation": "Ru(EtCp)₂ → Ru(EtCp)* + EtCp*", "no_result": "DFT followed it, but its top, its product or its rate was unsound, so its values are left out. As calculated it wasn't clearly faster than those that are given, though it might be."}], "notes_on_the_results": {"doubts": ["The bound molecule comes within 2.3 Å of its periodic image, so its energy includes that contact.", "The bound molecule has a bond far longer than in the gas (Ru–C, by 114%), so it's only loosely called whole. Its binding, and the barriers that count from it, are those of a molecule that has already opened or partly come apart."]}}}, "inhibitor_on_the_clean_surfaces": {"Ru(0001)": {"cell": "1.01 nm², 64 atoms before the gas, 3×3 k-points and 540 eV", "whole_molecule": {"shortest_distances_Å": {"its O to the face's Ru": 2.14}, "bader_charge_of_the_bound_molecule_e": -0.06, "binding_energy_eV": {"r²SCAN+rVV10": -1.78, "rev-vdW-DF2": -1.46, "optB88-vdW": -1.57, "spread": "0.32 eV (18%)"}, "vibrations": "calculated", "desorption": {"log10_prefactor_per_second_at_250_C": 18.9, "log10_rate_constant_per_second": {"r²SCAN+rVV10": [-2.1, 2.0, 4.7], "rev-vdW-DF2": [1.8, 5.1, 7.3], "optB88-vdW": [0.4, 4.0, 6.4], "spread": [3.9, 3.1, 2.6]}}}, "fastest_reaction_by_r²SCAN+rVV10_at_250_C": {"equation": "BuPO₃H₂ → O₂P(OH)Bu* + H*, by O–H scission", "sort": "scission of its O–H bond", "lengths_at_its_top_Å": {"O–H, parting": 1.25}, "bader_charge_of_the_gas's_atoms_at_its_end_e": -0.94, "reaction_energy_eV": {"r²SCAN+rVV10": -2.9, "rev-vdW-DF2": -2.42, "optB88-vdW": -2.52, "spread": "0.48 eV (17%)"}, "vibrations": "calculated", "log10_prefactor_per_second_at_250_C": 12.6}, "other_reactions": [{"equation": "BuPO₃H₂ → C₄H₁₀O₃P* + H*, by C–H scission", "doubts": ["Some of these results are doubtful; see the notes after them."], "r²SCAN+rVV10": {"reaction_energy_eV": -2.25}, "notes_on_the_results": {"doubts": ["On its path the molecule comes near its periodic image, so the values include that contact.", "Its reaction energy is that of a lower form of the product, to which no way was calculated."]}}]}, "TiO₂": {"cell": "1.46 nm², 117 atoms before the gas, 1×1 k-points and 540 eV", "whole_molecule": {"shortest_distances_Å": {"its O to the face's Ti": 2.06, "its H to the face's O": 1.65}, "its_most_stretched_bond": "O–H, by 4%", "bader_charge_of_the_bound_molecule_e": 0.05, "binding_energy_eV": {"r²SCAN+rVV10": -2.2, "rev-vdW-DF2": -1.96, "optB88-vdW": -2.23, "HSE06-D3(BJ)": -2.33, "ωB97M-V": -2.18, "spread": "0.37 eV (17%)"}, "vibrations": "calculated", "desorption": {"log10_prefactor_per_second_at_250_C": 21.1, "log10_rate_constant_per_second": {"r²SCAN+rVV10": [-4.1, 0.7, 4.0], "rev-vdW-DF2": [-1.3, 3.0, 5.9], "optB88-vdW": [-4.6, 0.4, 3.7], "HSE06-D3(BJ)": [-5.7, -0.5, 2.9], "ωB97M-V": [-3.9, 0.9, 4.1], "spread": [4.4, 3.5, 3.0]}}}, "fastest_reaction_by_r²SCAN+rVV10_at_250_C": {"equation": "OH* + BuPO₃H₂ → O₂P(OH)Bu* + H₂O (one of its paths)", "doubts": ["Some of these results are doubtful; see the notes after them."], "sort": "condensation of its O–H with the face's O–H group", "reaction_energy_with_the_by_product_in_the_gas_eV": {"r²SCAN+rVV10": -1.49, "rev-vdW-DF2": -1.26, "optB88-vdW": -1.37, "HSE06-D3(BJ)": -1.53, "ωB97M-V": -1.49, "spread": "0.27 eV (18%)"}, "desorption_barrier_of_the_by_product_eV": {"r²SCAN+rVV10": 0.3, "rev-vdW-DF2": 0.27, "optB88-vdW": 0.27, "HSE06-D3(BJ)": 0.22, "ωB97M-V": 0.21, "spread": "0.09 eV (30%)"}, "vibrations": "calculated and estimated", "notes_on_the_results": {"doubts": ["No barrier was found on the path to its product, so its rate is an upper limit.", "Bonds other than its own changed too, and the energies include that."]}}, "other_reactions": [{"equation": "BuPO₃H₂ → O₂P(OH)Bu* + H*, by O–H scission", "r²SCAN+rVV10": {"reaction_energy_eV": -2.41}, "notes_on_the_results": {"doubts": ["At 250 °C its product mostly falls back."]}}, {"equation": "OH* + BuPO₃H₂ → O₂P(OH)Bu* + H₂O (one of its paths)", "r²SCAN+rVV10": {"reaction_energy_with_the_by_product_in_the_gas_eV": -1.29}}]}}, "inhibitor_layers": {"Ru(0001)": {"form": "a layer of PC₄H₁₀O₃ from BuPO₃H₂, held by O–Ru bonds (BuPO₃H₂ → PC₄H₁₀O₃* + ½ H₂)", "molecules_in_the_cell": 9, "molecules_per_nm2": 5.7, "height_Å": 8.9, "bonds_to_the_face": {"O–Ru": {"for_each_molecule": 2.3, "mean_Å": 2.16}}, "share_of_the_face_hidden_from_above": 1.0, "widest_opening_from_above_Å": 0.0, "widest_opening_with_one_missing_Å": 2.2, "energy_of_adding_the_first_eV": {"r²SCAN+rVV10": -2.27, "rev-vdW-DF2": -1.89, "optB88-vdW": -2.03, "spread": "0.38 eV (17%)"}, "loss_by_heat": {"equation": "2 PC₄H₁₀O₃* → P₂C₈H₁₈O₅* + H₂O*", "doubts": ["An acid's layer on a metal may also decompose by C–H scission, which wasn't searched, and so may go far sooner than this.", "Some of these results are doubtful; see the notes after them."], "vibrations": "calculated and estimated", "notes_on_the_results": {"doubts": ["By r²SCAN+rVV10 at 250 °C its product mostly falls back, so its rate of crossing is an upper limit on its decomposing by this path.", "Bonds other than its own changed too, and the energies include that.", "In 2 PC₄H₁₀O₃* → P₂C₈H₁₈O₅* + H₂O* nothing was followed to the gas. Its products lie where the path ended, which may be far above their lowest places. So the molecule may decompose nearly as fast as it crosses that top."]}}}, "TiO₂": {"form": "a layer of PC₄H₁₀O₃ from BuPO₃H₂, held by O–Ti bonds, in place of some of the face's OH (BuPO₃H₂ + OH* → PC₄H₁₀O₃* + H₂O)", "molecules_in_the_cell": 5, "molecules_per_nm2": 3.4, "height_Å": 4.4, "bonds_to_the_face": {"O–Ti": {"for_each_molecule": 2.0, "mean_Å": 2.09}}, "hydrogen_bonds": {"its O–H to the face's O": {"for_each_molecule": 0.2, "mean_Å": 2.18}}, "share_of_the_face_hidden_from_above": 0.94, "widest_opening_from_above_Å": 1.8, "widest_opening_with_one_missing_Å": 2.3, "face's_protons_left_in_the_cell": {"O–H": 1}, "energy_of_adding_the_first_eV": {"r²SCAN+rVV10": -1.54, "rev-vdW-DF2": -1.34, "optB88-vdW": -1.51, "HSE06-D3(BJ)": -1.65, "ωB97M-V": -1.59, "spread": "0.31 eV (20%)"}, "loss_by_heat": {"equation": "BuPO₃H₂* → BuPO₃H₂", "doubts": ["Its energy is taken to rise all the way to its products, with no transition state.", "Some of these results are doubtful; see the notes after them."], "reaction_energy_with_the_by_product_in_the_gas_eV": {"r²SCAN+rVV10": 2.79, "rev-vdW-DF2": 2.52, "optB88-vdW": 2.93, "HSE06-D3(BJ)": 2.86, "ωB97M-V": 2.85, "spread": "0.41 eV (15%)"}, "vibrations": "calculated", "notes_on_the_results": {"doubts": ["No sound path was joined for this desorption, so a barrier above its products isn't ruled out.", "The layer is crowded, in that its weakest molecule gains 0.8 eV less than a lone one in r²SCAN+rVV10. Any one molecule's loss can relieve that, so a fast loss may only thin the layer."]}}, "loss_by_H₂": {"equation": "C₄H₁₀O₃P* + H₂ → BuPO₃H₂ + H*", "doubts": ["Some of these results are doubtful; see the notes after them."], "reaction_energy_with_the_by_product_in_the_gas_eV": {"r²SCAN+rVV10": 3.42, "rev-vdW-DF2": 3.17, "optB88-vdW": 3.52, "HSE06-D3(BJ)": 3.33, "ωB97M-V": 3.26, "spread": "0.35 eV (10%)"}, "vibrations": "calculated", "log10_rate_per_molecule_per_second": {"r²SCAN+rVV10": [-29.7, -21.8, -16.5], "rev-vdW-DF2": [-26.8, -19.5, -14.5], "optB88-vdW": [-31.0, -22.8, -17.4], "HSE06-D3(BJ)": [-28.7, -21.0, -15.8], "ωB97M-V": [-27.8, -20.3, -15.2], "spread": [4.2, 3.3, 2.9]}, "notes_on_the_results": {"doubts": ["Its energy rises all the way to its products, with no transition state.", "Another proposed path, which might be lower, came to nothing in DFT.", "The layer is crowded, in that its weakest molecule gains 0.8 eV less than a lone one in r²SCAN+rVV10. Any one molecule's loss can relieve that, so a fast loss may only thin the layer."]}}}}, "precursor_on_a_full_layer": {"Ru(0001)": {"cell": "1.57 nm², with 262 atoms in the slab and its layer, 2×2 k-points and a cutoff of 540 eV", "not_searched": ["The clean face's reaction Ru(EtCp)₂ → Ru(EtCp)* + EtCp* wasn't searched here."], "whole_molecule": {"shortest_distances_Å": {"its H to an inhibitor's H": 2.27}, "height_of_its_Ru_above_the_undisturbed_layer's_highest_heavy_atom_Å": 2.6, "bader_charge_of_the_bound_molecule_e": 0.01, "binding_energy_eV": {"r²SCAN+rVV10": -0.67, "rev-vdW-DF2": -0.6, "optB88-vdW": -0.89, "spread": "0.29 eV (43%)"}, "vibrations": "estimated", "desorption": {"log10_prefactor_per_second_at_250_C": 18.2, "log10_rate_constant_per_second": {"r²SCAN+rVV10": [10.3, 11.8, 12.8], "rev-vdW-DF2": [11.1, 12.5, "at once"], "optB88-vdW": [7.6, 9.7, 11.0], "spread": [3.5, 2.8, null]}}}, "notes_on_the_results": {"doubts": ["The search met a form of the layer that lies 0.36 eV below the one that it was given, and its energies count from that."]}}, "TiO₂": {"cell": "1.46 nm², with 197 atoms in the slab and its layer, 1×1 k-points and a cutoff of 540 eV", "not_searched": ["The clean face's reaction Ru(EtCp)₂ → Ru(EtCp)* + EtCp* wasn't searched here."], "whole_molecule": {"shortest_distances_Å": {"its H to an inhibitor's H": 2.11}, "height_of_its_Ru_above_the_undisturbed_layer's_highest_heavy_atom_Å": -0.1, "bader_charge_of_the_bound_molecule_e": 0.02, "binding_energy_eV": {"r²SCAN+rVV10": -0.89, "rev-vdW-DF2": -0.81, "optB88-vdW": -1.19, "HSE06-D3(BJ)": -0.91, "spread": "0.38 eV (43%)"}, "vibrations": "estimated", "desorption": {"log10_prefactor_per_second_at_250_C": 18.2, "log10_rate_constant_per_second": {"r²SCAN+rVV10": [9.0, 10.8, 12.0], "rev-vdW-DF2": [9.9, 11.5, 12.6], "optB88-vdW": [5.4, 7.9, 9.5], "HSE06-D3(BJ)": [8.7, 10.6, 11.8], "spread": [4.5, 3.6, 3.1]}}}, "fastest_reaction_by_r²SCAN+rVV10_at_250_C": {"equation": "[C₄H₉O₃P]H* + Ru(EtCp)₂ → [C₄H₉O₃P]Ru(EtCp)* + EtCpH, where the inhibitor's group is in square brackets", "doubts": ["Some of these results are doubtful; see the notes after them."], "sort": "an attack at the inhibitor's own O–H, with the precursor bonding to that group's free O", "lengths_at_its_top_Å": {"O–H, parting": 1.21, "H–C, forming": 1.4, "Ru–O, forming": 2.13}, "reaction_energy_with_the_by_product_in_the_gas_eV": {"r²SCAN+rVV10": 1.75, "rev-vdW-DF2": 1.78, "optB88-vdW": 1.48, "HSE06-D3(BJ)": 1.76, "spread": "0.30 eV (17%)"}, "desorption_barrier_of_the_by_product_eV": {"r²SCAN+rVV10": 1.34, "rev-vdW-DF2": 1.33, "optB88-vdW": 1.48, "HSE06-D3(BJ)": 1.17, "spread": "0.31 eV (23%)"}, "vibrations": "estimated", "log10_prefactor_per_second_at_250_C": 13.4, "notes_on_the_results": {"doubts": ["Other bonds changed too, or an inhibitor was pushed up, and the energies include that."]}}}}, "precursor_on_a_layer_with_one_molecule_missing": {"Ru(0001)": {"cell": "1.57 nm², with 244 atoms in the slab and its layer, 2×2 k-points and a cutoff of 540 eV", "not_searched": ["The clean face's reaction Ru(EtCp)₂ → Ru(EtCp)* + EtCp* wasn't searched here."], "whole_molecule": {"shortest_distances_Å": {"its H to an inhibitor's H": 2.12}, "height_of_its_Ru_above_the_undisturbed_layer's_highest_heavy_atom_Å": 2.4, "bader_charge_of_the_bound_molecule_e": 0.01, "binding_energy_eV": {"r²SCAN+rVV10": -0.71, "rev-vdW-DF2": -0.67, "optB88-vdW": -0.95, "spread": "0.28 eV (39%)"}, "vibrations": "estimated", "desorption": {"log10_prefactor_per_second_at_250_C": 18.2, "log10_rate_constant_per_second": {"r²SCAN+rVV10": [11.1, 12.5, "at once"], "rev-vdW-DF2": [11.5, 12.8, "at once"], "optB88-vdW": [8.2, 10.2, 11.4], "spread": [3.3, 2.6, null]}}}, "fastest_reaction_by_r²SCAN+rVV10_at_250_C": {"equation": "Ru(EtCp)₂ → C₁₄H₁₇Ru* + H*, by C–H scission", "doubts": ["Some of these results are doubtful; see the notes after them."], "sort": "scission of one of its C–H bonds", "lengths_at_its_top_Å": {"C–H, parting": 1.73}, "reaction_energy_eV": {"r²SCAN+rVV10": 1.35, "rev-vdW-DF2": 1.61, "optB88-vdW": 1.23, "spread": "0.38 eV (28%)"}, "vibrations": "estimated", "log10_prefactor_per_second_at_250_C": 11.3, "notes_on_the_results": {"doubts": ["By r²SCAN+rVV10 at 250 °C its H could return within a second, so its rate holds only if that H is carried off.", "The search met a form of the layer that lies 0.59 eV below the one that it was given, and its energies count from that."]}}, "notes_on_the_results": {"doubts": ["The search met a form of the layer that lies 0.59 eV below the one that it was given, and its energies count from that."]}}}, "comparison": {"about": "These are calculated steps on ideal slabs, and no forecast of whether or where a film grows, even where the methods agree. A rule that we built on such steps called 22 of 50 published cases of selective deposition rightly (44%), where always saying “no selectivity” gets 25. What follows comes from the same states as the rates above. The precursor's uptake is how often an empty site gains it for at least a second. Where the bound molecule stays that long, every collision is assumed to count, less any that a calculated saddle before that state turns back. Otherwise it's the collisions times the chance of its likeliest reaction that leaves its central atom there. It has a range where a product can fall back or carry that atom off, or where the whole molecule, if it ignored its neighbours, would fill most sites but leaves within a second, as the further step that uses that state up takes a second or no time. Where r²SCAN+rVV10 has a by-product leave within that second, its calculated exit is the further step, and gives no range. By our own criterion the inhibitor stays where a lone molecule takes the layer's form within 100 s at 100 Pa, and then can't return to the gas within a second. A form that loses an H to a metal, or an acidic one to a bare metallic nitride's N or a metal's adsorbed O (whose hop to the metal is assumed), stays instead unless it's over 0.2 eV uphill in free energy, with that H adsorbed or gone as H₂ at 0.1 Pa, and always where we lack the H's energy. The layer is then taken to be complete, unless heat removes one of its molecules, or takes one over the top of a scission on a metal (other than a β hydrogen's), within a second, which may only thin it, and the precursor then has no rate. Nor has it where a form that wouldn't last crosses such a top, or loses one of two fragments other than H, sooner than it returns to the gas. Otherwise, where no form stays the surface is taken to be clean, though a few molecules may still break there, and where only another form does, whose layer wasn't calculated, the precursor has no rate. A layer is full by our own cut-off on what a further molecule gains, and a missing molecule's site is as it was before the inhibitor came. Further bonds, cross-links and reactions of a molecule's leftover ligands are left out, and only a few sorts of loss were searched. A form that has given off a by-product is assumed not to return, though on a hydroxylated oxide it might, by taking a neighbouring OH's proton.", "the_inhibitor's_fate": {"Ru(0001)": {"note": "These leave out a possible way of decomposing, which wasn't searched.", "rev-vdW-DF2": ["stays", "stays", "thins or decomposes"], "optB88-vdW": ["stays", "stays", "thins or decomposes"]}, "TiO₂": {"r²SCAN+rVV10": ["stays", "stays", "stays"], "rev-vdW-DF2": ["stays", "stays", "thins or decomposes"], "optB88-vdW": ["stays", "stays", "stays"], "HSE06-D3(BJ)": ["stays", "stays", "stays"], "ωB97M-V": ["stays", "stays", "stays"]}}, "log10_of_the_precursor's_uptake_on_Ru(0001)_over_that_on_TiO₂": {"without the inhibitor": {"r²SCAN+rVV10": ["0.0 to 13.8", 11.3, 9.8], "rev-vdW-DF2": [14.1, 11.6, 10.2], "optB88-vdW": ["0.0 to 10.8", 9.4, 8.0], "spread": [14.1, 2.2, 2.2]}}, "at_250_C": {"the inhibitor": "By r²SCAN+rVV10, on Ru(0001) the inhibitor stays, and on TiO₂ it stays. On Ru(0001) the layer may decompose far sooner than calculated, by a scission that wasn't searched. On Ru(0001) no rate is given for the layer's loss by H₂. The film's own surface is like Ru(0001), so in this model further doses of the inhibitor would fare on the film as they do there.", "without the inhibitor": "By r²SCAN+rVV10, on Ru(0001) the precursor binds by 3.2 eV and stays, and is assumed to be taken up at every collision, which is an upper limit, as any barrier on its way in is left out. On Ru(0001) its bound state already has a bond far longer than in the gas, and so is partly reacted. On TiO₂ the precursor is taken up by reacting (O–H* + Ru(EtCp)₂ → O–Ru(EtCp)* + EtCpH), at about 10^-7 s⁻¹. Its calculated uptake is at least tenfold faster on Ru(0001) by all 3 methods."}}, "run_times": {"about": "Measured hours of all the calculations that this pair draws on, most of which other records share. A card is a GPU.", "programs": ["dft", "dft", "PET-MAD-S 1.6.0", "dft-python", "simple-dftd3 1.7"], "r²SCAN+rVV10": {"core_hours": 3123.7, "card_hours": 0.72}, "rev-vdW-DF2": {"core_hours": 326.8}, "optB88-vdW": {"core_hours": 316.31}, "HSE06-D3(BJ)": {"core_hours": 6.46, "card_hours": 0.37}, "ωB97M-V": {"core_hours": 9.26, "card_hours": 0.41}, "searches, and other runs": {"core_hours": 1385.18, "card_hours": 0.35}}}